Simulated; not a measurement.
{"material": "amorphous Sb₁₉Sn₁₁Te₆₄S₆", "family": "selector and phase-change alloys", "design": {"base": "Te", "second": "S", "second_percent": 6, "third": "Sb", "third_percent": 19, "fourth": "Sn", "fourth_percent": 11}, "nominal_atomic_percent": {"S": 6.0, "Sb": 19.0, "Sn": 11.0, "Te": 64.0}, "method": "A learned potential (a NEP) cooled 6 melts of about 100 atoms (starting temperature 1200 K) at 0.7 to 6.3 K/ps, under 0.3 GPa, and another, PET-MAD, annealed them. r²SCAN+rVV10 then relaxed each glass's atoms and volume at 0 K. The melts were cooled under a load, which was chosen to bring six trial glasses near their measured densities. So fast a quench leaves more disorder than a real glass has, and the composition may really crystallise or unmix. The cells were relaxed in r²SCAN+rVV10 at one k-point, without spin, first by VASP and then more tightly by our DFT code, which moved a cell's atoms by up to 0.39 Å. The density, the neighbours, the spectrum and HSE06's levels are our DFT code's, of the cells as it left them. The moduli, the formation energy and any dielectric constant are VASP's, of the cells as VASP had left them. A cell counts as relaxed if no force is over 0.15 eV/Å. A learned potential proposes how the ions follow a strain or a field, and directions in which it slides are pinned. That can leave one cell's modulus a fifth too high. The moduli are Voigt's averages, an upper bound. Neighbours are counted within 0.4 Å of the sum of their covalent radii but not across four-membered rings, and their means are over the atoms. The mean bond length averages each kind of bond's median. The formation energy is from the elements' crystals and molecules, whose runs had their own cutoff and k-meshes, with no correction. The electrons' responses are plain r²SCAN's. The spectrum is our DFT code's, of independent electrons on a 2×2×2 mesh, with the empty bands raised by HSE06's shift. Tauc's line is fitted where α is 100,000 to 400,000 per cm. The index is at 1550 nm, from that spectrum alone. The index leaves out the defects' absorption, below the Tauc gap or under 0.25 eV in r²SCAN. A nearly gapless cell's index can be a fifth from the others'. The gap between a cell's HSE06 levels is left out where its gap at Γ in r²SCAN+rVV10 is under 0.25 eV, as such a cell may have a lower state with spin. In plain r²SCAN the gap of the one cell whose HSE06 gap is given is 0.31 eV at Γ, but 0.09 eV on the spectrum's mesh, so a gap at Γ can overstate a cell's band gap.", "check_against_measurements": {"summary": "Against measurements on chalcogenide films and glasses, this method's mean error, and its root-mean-square error in a change, were: density 3% low and 4% (32 cases, and 1 with no value); Young's modulus 14% low and 20% (32 cases); index 7% high and 11% (18 cases); dielectric constant κ 4% high and 24% (8 cases, and 2 with no value); Tauc gap 22% low and 29% (27 cases). Over amorphous materials of all sorts, they were 1% high and 2% for 50 bond lengths, and 1% high and 13% for 53 coordination numbers. Between like materials the Tauc gap did no better than predicting no change. There were too few cases to judge dielectric constant κ. No formation energy or thermal conductivity was compared. The check didn't have our DFT code's relaxation, spectra and levels, so the errors with those are untested.", "properties": {"density": {"bar": "met", "least_change_taken_as_resolved": "10%"}, "Young's modulus": {"bar": "missed, with an error in a change of 20%, against a bar of 13% and 44% for predicting no change", "least_change_taken_as_resolved": "22%"}, "refractive index": {"bar": "missed, with an error in a change of 11%, against a bar of 3.5% and 22% for predicting no change", "least_change_taken_as_resolved": "13%"}, "mean bond length": {"bar": "missed, with an error in a change of 2.7% among films, against a bar of 2% and 22% for predicting no change", "least_change_taken_as_resolved": "4%"}, "mean coordination number": {"bar": "missed, with an error in a change of 13% (15% among films), against a bar of 10% and 69% for predicting no change", "least_change_taken_as_resolved": "17%"}}, "failed": {"Tauc gap, between like materials": "an error in a change of 29%, against a bar of 9% and 24% for predicting no change"}}, "density_g_per_cm3": {"mean": 5.804, "standard_error": 0.012, "cells": 6}, "youngs_modulus_gpa": null, "refractive_index": null, "tauc_gap_ev": null, "mean_coordination": {"mean": 2.733, "standard_error": 0.043, "cells": 6}, "mean_bond_length_angstrom": {"mean": 2.884, "standard_error": 0.006, "cells": 6}, "formation_energy_ev_per_atom": {"mean": -0.026, "standard_error": 0.002, "cells": 6}, "reuss_lower_bound_on_youngs_modulus_gpa": null, "neighbours": {"S": {"Sb": {"number": 1.194, "median_distance_angstrom": 2.504}, "Sn": {"number": 0.972, "median_distance_angstrom": 2.617}, "Te": {"number": 0.056, "median_distance_angstrom": 2.413}}, "Sb": {"S": {"number": 0.377, "median_distance_angstrom": 2.504}, "Te": {"number": 3.009, "median_distance_angstrom": 2.916}}, "Sn": {"S": {"number": 0.53, "median_distance_angstrom": 2.617}, "Sn": {"number": 0.03, "median_distance_angstrom": 3.017}, "Te": {"number": 3.273, "median_distance_angstrom": 2.985}}, "Te": {"Sb": {"number": 0.893, "median_distance_angstrom": 2.916}, "Sn": {"number": 0.562, "median_distance_angstrom": 2.985}, "Te": {"number": 0.927, "median_distance_angstrom": 2.845}}}, "spectrum": {"note": "Near and below the gap it includes the defect states that so fast a quench leaves. There one cell's transition can dominate, and so coarse a mesh can exaggerate it.", "photon_energy_ev": [0.2, 0.7, 1.2, 1.7, 2.2, 2.7, 3.2], "epsilon_2": [0.0, 13.735, 13.581, 18.123, 21.249, 20.49, 17.27]}, "each_cells_hse06_gap_between_levels_at_gamma_ev": [null, null, null, 0.455, null, null], "hse06_shift_of_the_spectrum_ev": 0.206, "each_cells_refractive_index": null, "notes_on_the_results": {"why_null": "Values of refractive_index, each_cells_refractive_index and tauc_gap_ev that aren't known to be sound are left out. Values of youngs_modulus_gpa and reuss_lower_bound_on_youngs_modulus_gpa that aren't known to be sound are left out.", "remarks": ["5 of the 6 melts showed Bragg peaks at first, and ended amorphous only when cooled again, faster.", "Cell 1 gave no response to a field. As VASP had left it, its gap in r²SCAN is under 0.25 eV, which is too narrow for a finite field.", "Cell 2 gave no response to a field. As VASP had left it, its gap in r²SCAN is under 0.25 eV, which is too narrow for a finite field.", "Cell 3 gave no response to a field. As VASP had left it, its gap in r²SCAN is under 0.25 eV, which is too narrow for a finite field.", "Cell 4 gave no response to a field. As VASP had left it, its gap in r²SCAN is under 0.25 eV, which is too narrow for a finite field.", "HSE06's highest filled and lowest empty levels at Γ may be a defect's.", "HSE06's shift is how much further apart it puts the six levels on each side of the gap, on average, than r²SCAN does.", "Tauc's line is fitted to the cells' mean r²SCAN spectrum of independent electrons, raised by HSE06's shift, where α is 100,000 to 400,000 cm⁻¹.", "The cells that have a spectrum have a mean density of 5.804 g/cm³."]}, "run_times": ["melt and quench on a learned NEP in LAMMPS, and an anneal on PET-MAD-S 1.6, 6 runs (97 to 103 atoms): 889 to 1,090 s each on 4 vCPUs (AMD EPYC, Intel Xeon).", "r²SCAN+rVV10 relaxation in our DFT code, 6 runs (97 to 103 atoms): 82 to 217 s each on 8 vCPUs (AMD EPYC).", "r²SCAN optical spectrum and HSE06 levels in our DFT code, 6 runs (97 to 103 atoms): 164 to 561 s each on 16 vCPUs (AMD EPYC, Intel Xeon)."]}